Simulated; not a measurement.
{"formula": "PdRh2Te6", "space_group": "P-31m", "property": "plasma frequency and Fermi velocity", "method": {"name": "r²SCAN+rVV10", "program": "The DFT code and BoltzTraP2 26.3.1", "known_error": "In our tests on 28 metals, its plasma frequencies missed the measured ones by 13% in the median and were mostly too high, most of all in the magnets Fe and FeSn, at 1.7 and 2.6 times the measured."}, "notes": ["BoltzTraP2 interpolated the bands from 368 irreducible k-points. The sums over the Fermi surface are at 300 K, without spin–orbit coupling. The plasma frequency is Drude's, unscreened. All electrons are taken to have one mean free path λ, which isn't calculated. Correlations that make electrons heavier are left out."], "values": {"plasma_frequency_eV": 4.71, "rms_fermi_velocity_1e5_m_per_s": 7.2, "resistivity_times_mean_free_path_1e-16_ohm_m2": 17.5, "lowest_plasma_frequency_eV": 3.99, "highest_plasma_frequency_eV": 5.03, "resistivity_times_mean_free_path_along_best_axis_1e-16_ohm_m2": 15.5, "resistivity_times_mean_free_path_along_worst_axis_1e-16_ohm_m2": 23.3}, "structure": {"cell": {"a": 6.895, "c": 5.283}, "sites": [["Pd", "1a", 0, 0, 0], ["Rh", "2c", "1/3", "2/3", 0], ["Te", "6k", 0.3404, 0, 0.2558]], "relaxed_in": "r²SCAN+rVV10", "starting_structure": "a calculated one from the Alexandria database"}, "ground_state": {"method": "r²SCAN+rVV10", "program": "dft", "energy_above_hull_meV_per_atom": 9, "magnetic_order": "none"}, "notes_on_the_results": {"notes": ["The plasma frequency is 5.03 eV in the ab plane and 3.99 along c, with a root mean square of 4.71. On their own k-mesh, these sums have 0.40 states per eV and atom at the Fermi level.", "The resistivity times λ is 15.5 × 10⁻¹⁶ Ω m² in the ab plane and 23.3 along c, with a harmonic mean of 17.5."]}, "run_times": {"this_property": ["r²SCAN+rVV10 single point with band energies, 5 runs (9 atoms, 288 k-points): from 8 s (bands at 56 k-points) to 24 s (bands at 320 k-points) on 16 vCPUs (AMD EPYC), summing to 69 s.", "BoltzTraP2, band interpolation and Boltzmann transport, 3 runs (9 atoms): from 7 s (5 bands, 56 irreducible k-points) to 10 s (6 bands, 368 irreducible k-points) on 4 vCPUs (AMD EPYC), summing to 24 s.", "Together these used 20 vCPU-minutes."]}}